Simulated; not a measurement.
{"formula": "K2LiUTe4", "space_group": "P2/m", "property": "refractive index and optical absorption", "method": {"name": "r²SCAN+rVV10 by independent particles, moved to HSE06's gap, without excitons, local fields, phonons or spin–orbit coupling", "program": "dft", "known_error": "We have no test on magnets, and in our tests on 54 other crystals with direct gaps over 1.2 eV, it missed the refractive index measured below the gap by 3% on average."}, "notes": ["Spin–orbit coupling, which is left out, splits a partly filled f shell, and may change the gap and this spectrum markedly.", "The onsets share the error of HSE06's gap. We have no test on such magnets, and in our tests on four magnetic dioxides of actinides HSE06 missed the measured gap by 0.3 eV on average.", "The remaining notes are on the crystal's structure and ground state.", "A partly filled 5f shell has several states in r²SCAN, and a calculation can end in one that is up to 0.1 eV per atom above the lowest, with another gap and another ranking of the magnetic orders.", "The ground state's moments on uranium are the spins alone, without the orbital moments that spin–orbit coupling brings. The real moments on uranium, and their order, may be quite different, or they may vanish.", "r²SCAN+rVV10 can choose the wrong magnetic order, or give one to a crystal that really has none."], "caution": "The crystal's structure or ground state is in some doubt; see the notes after the results.", "structure": {"cell": {"a": 7.548, "b": 4.536, "c": 8.373, "beta": 107.77}, "sites": [["K", "1a", 0, 0, 0], ["K", "1e", 0.5, 0.5, 0], ["Li", "1f", 0, 0.5, 0.5], ["U", "1g", 0.5, 0, 0.5], ["Te", "2m", 0.2469, 0, 0.7028], ["Te", "2n", 0.2684, 0.5, 0.2956]], "relaxed_in": "r²SCAN+rVV10", "starting_structure": "a calculated one from the Alexandria database"}, "values": {"refractive_index_at_long_wavelengths": 2.74, "electronic_permittivity": 7.52, "refractive_index_at_589_nm": 2.65, "refractive_index_at_589_nm_by_polarisation": {"along b": 2.57, "at 45° from c": 2.46, "at 28° from a": 2.97}, "birefringence_at_long_wavelengths": 0.499, "birefringence_at_589_nm": 0.508, "abbe_number": null, "onset_of_direct_absorption_at_1_per_μm_eV": 1.07, "onset_above_band_gap_eV": 0.04, "onset_of_direct_absorption_at_10_per_μm_eV": 1.65, "direct_absorption_at_589_nm_per_μm": 20, "efficiency_of_an_ideal_solar_cell_0.5_μm_thick_by_direct_absorption_percent": 30.2}, "ground_state": {"method": "r²SCAN+rVV10", "program": "dft", "energy_above_hull_meV_per_atom": 75, "magnetic_order": "antiferromagnetic"}, "notes_on_the_results": {"notes": ["Every transition is moved up by 0.52 eV, which makes the least direct gap 1.07 eV, as in HSE06. The band gap in HSE06 is 1.03 eV, and without phonons nothing is absorbed between the two.", "The transition across r²SCAN+rVV10's least direct gap is weak: its Kane energy 2|p|²/m is 0.01 eV, as a mean over polarisations. The first transition at that point whose mean Kane energy is 1 eV or more lies 2.95 eV higher.", "Some polarisation reaches 1 per μm at 1.07 eV, and at 1.21 eV all of them do, a spread of 0.14 eV. The first polarisation lies at 18° from a and the last along b, 90° apart.", "Up to 8 eV, the mean ε₂, smoothed by 0.1 eV, has 7 peaks, of which the lowest in energy and the most prominent are 2.0 at 1.2 eV, 4.9 at 2.0 eV, 6.0 at 4.4 eV and 7.2 at 7.4 eV.", "Light of 589 nm lies above the direct gap, so the index there is the real part of a complex one, which we haven't tested and which can change fast with the wavelength. The mean index doesn't rise from 656 nm to 486, where it is 2.88 and 2.82, so it has no Abbe number.", "Sunlight (AM1.5G) offers 46.6 mA/cm² above the band gap of 1.03 eV, of which a film 500 nm thick on a mirror, with no reflection at its front, absorbs 44.4. With only the radiative loss of a perfect absorber with that gap, a film's efficiency would be 30.2%.", "In a magnet one shift for all transitions is crude, and those within an ion's own shell, which colour many such crystals, are missing. With uranium, spin–orbit coupling could lower the edge by anything from almost nothing to about 1.2 eV, and no value from this spectrum is corrected for that. If p, d or f levels of uranium and Te form a band edge, spin–orbit coupling mixes them, which can brighten a weak or forbidden transition, though not one that parity forbids, and can shrink the spread between polarisations. r²SCAN+rVV10 misplaces the f levels of uranium, so the transitions from or to them are unreliable.", "The remaining notes are on the crystal's structure and ground state.", "In r²SCAN+rVV10, a gap as narrow as this crystal's is often half the real one, or less."]}, "run_times": {"this_property": ["HSE06 single point with band energies, 2 runs (16 atoms, 20 k-points, bands at 11 k-points, spin-polarised): 11 min each on 32 vCPUs (Intel Xeon).", "PBEsol+U single point, 2 runs (16 atoms, 6 k-points, spin-polarised): 18 to 66 s each on 4 vCPUs (Intel Xeon).", "PBEsol+U search for the lowest filling of the orbitals (16 atoms, 6 k-points, spin-polarised, light settings): 83 s on 4 vCPUs (Intel Xeon).", "r²SCAN+rVV10 single point with independent-particle optics, 2 runs (16 atoms, 72 k-points, spin-polarised): 2.5 min (1 k-point for the optics, 51 empty bands) and 30 min (118 empty bands, k·p interpolation between the k-points) on 16 vCPUs (Intel Xeon).", "Together these used 21 vCPU-hours."]}}